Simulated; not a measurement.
{"formula": "C28H26Mn2N4O10", "space_group": "P-1", "property": "band gap and magnetic moments under pressure", "method": {"name": "r²SCAN+rVV10, from cells of slightly less and more volume with the shape and atoms relaxed, at 0 K", "program": "dft", "known_error": "In our tests of r²SCAN on nine mostly stiff crystals without moments, the gap's dE/d ln V was on average 1.0 eV from the measured one and its dE/dP 7 meV per GPa, though a soft crystal's error per GPa can be many times that, and those tests say nothing of a magnet's slopes."}, "notes": ["Its molecules, chains or layers are only weakly bound to one another, so the modulus, and any slope per GPa, is rough.", "The remaining notes are on the crystal's structure and ground state.", "Without a U, the gap in r²SCAN+rVV10 of a compound with moments on an open d shell can be several times too narrow.", "r²SCAN+rVV10 can choose the wrong magnetic order, or give one to a crystal that really has none."], "caution": "The crystal's structure or ground state is in some doubt; see the notes after the results.", "structure": {"cell": {"a": 7.525, "b": 9.782, "c": 10.409, "alpha": 77.48, "beta": 67.97, "gamma": 67.88}, "sites": [["N", "2i", 0.1022, 0.0763, 0.1817], ["N", "2i", 0.3926, 0.8396, 0.0638], ["H", "2i", 0.0795, 0.8169, 0.6404], ["H", "2i", 0.167, 0.5847, 0.025], ["H", "2i", 0.1004, 0.206, 0.8543], ["H", "2i", 0.1364, 0.4902, 0.6725], ["H", "2i", 0.1565, 0.3711, 0.4172], ["H", "2i", 0.1613, 0.0825, 0.4812], ["H", "2i", 0.265, 0.5933, 0.7641], ["H", "2i", 0.3081, 0.5081, 0.5052], ["H", "2i", 0.2925, 0.4149, 0.1644], ["H", "2i", 0.314, 0.0221, 0.7653], ["H", "2i", 0.38, 0.9517, 0.4539], ["H", "2i", 0.4337, 0.2091, 0.3266], ["H", "2i", 0.4127, 0.369, 0.9109], ["Mn", "2i", 0.2645, 0.8682, 0.2862], ["C", "2i", 0.0484, 0.6706, 0.3841], ["C", "2i", 0.0431, 0.8079, 0.7525], ["C", "2i", 0.091, 0.6779, 0.9655], ["C", "2i", 0.0743, 0.4236, 0.5145], ["C", "2i", 0.0603, 0.2031, 0.9657], ["C", "2i", 0.1445, 0.683, 0.822], ["C", "2i", 0.1542, 0.0809, 0.0425], ["C", "2i", 0.2216, 0.4371, 0.5754], ["C", "2i", 0.313, 0.9484, 0.9772], ["C", "2i", 0.3732, 0.2896, 0.6047], ["C", "2i", 0.3756, 0.934, 0.8355], ["C", "2i", 0.4017, 0.3102, 0.1265], ["C", "2i", 0.4809, 0.197, 0.2165], ["C", "2i", 0.4686, 0.2863, 0.987], ["O", "2i", 0.0502, 0.7815, 0.431], ["O", "2i", 0.1468, 0.6372, 0.2632], ["O", "2i", 0.2472, 0.9892, 0.4387], ["O", "2i", 0.389, 0.1772, 0.5564], ["O", "2i", 0.4755, 0.2912, 0.6776]], "relaxed_in": "r²SCAN+rVV10", "starting_structure": "a measured one from the Crystallography Open Database"}, "values": {"gap_slope_with_pressure_meV_per_GPa": -163, "gap_slope_with_log_volume_eV": 2.99, "least_direct_gap_slope_with_log_volume_eV": 2.56, "log_moment_slope_with_log_volume": -0.03, "hydrostatic_bulk_modulus_GPa": 18.3}, "ground_state": {"method": "r²SCAN+rVV10", "program": "dft", "energy_above_hull_meV_per_atom": 168, "band_gap_eV": 1.14, "magnetic_order": "ferromagnetic", "kind_of_order_is_decided_in_this_method": false}, "notes_on_the_results": {"notes": ["With 2% less and more volume (steps of 0.02 in ln V), and the shape and atoms relaxed, in the same magnetic order, the pressure changes by +0.39 and −0.35 GPa, which is a bulk modulus of 18.3 GPa. Each 1% of volume changes a by 0.44%, b by 0.26% and c by −0.04%, and the angles too.", "The r²SCAN+rVV10 gap changes by −58 meV when squeezed and by +62 meV when stretched, so dE/d ln V is 2.99 eV and dE/dP is −163.3 meV per GPa.", "The least direct gap changes by −49 meV when squeezed and by +54 meV when stretched, so its dE/d ln V is 2.56 eV and its dE/dP is −139.7 meV per GPa.", "The integral of the spin density's size, which is 0.14 μB per atom, changes by +0.07% when squeezed and by −0.06% when stretched, so d ln m/d ln V is −0.03. The net moment doesn't change.", "The remaining notes are on the crystal's structure and ground state.", "The magnetic order is undecided, since the lowest states are too close to rank with confidence."]}, "run_times": {"this_property": ["r²SCAN+rVV10 relaxation in a fixed cell, 11 runs (70 atoms, 75 k-points, spin-polarised): from 64 s (1 step) to 5.5 min (11 steps) on 16 vCPUs (AMD EPYC), summing to 43 min.", "r²SCAN+rVV10 single point with band energies, 3 runs (70 atoms, 75 k-points, spin-polarised): from 85 s (bands at 67 k-points) to 98 s (bands at 66 k-points) on 16 vCPUs (AMD EPYC), summing to 4.5 min.", "Together these used 13 vCPU-hours."]}}